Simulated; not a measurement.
{"formula": "FeVTe4", "space_group": "C2/m", "property": "one free layer's structure and bands, and the energy to peel it off the crystal", "method": {"name": "r²SCAN+rVV10", "program": "dft", "known_error": "Layers with moments or a Hubbard U are all but untested against measurement, and in our tests of r²SCAN+rVV10 on others its exfoliation energies lay within the wide scatter of measurements for three crystals and 35% under the one measurement for a fourth, and of gapless layers only graphene has been compared, whose work function it put 0.3 eV too low."}, "notes": ["The layer's values leave out spin–orbit coupling.", "The free layer keeps the order of spins that it has within the crystal, though the crystal as a whole is antiferromagnetic, and no other was tried.", "r²SCAN can give a metal moments that the real one lacks, so the layer's may be false, and so may the bands that it has with them.", "The shortest contact between the crystal's layers is Te–Te.", "The layer was relaxed with about 14 Å of vacuum between its images, keeping its symmetry, and wasn't tested for distortions or unstable vibrations. Its cell is converged to about 0.3% by its stress, with any steps made between relaxations in fixed cells.", "The space group and the ground state are the bulk crystal's, as are the sizes of the errors in the later notes, though their warnings about the method hold for the layer too.", "The remaining notes are on the crystal's structure and ground state.", "r²SCAN+rVV10 can give a metal moments that are too large, or that the real one lacks, and can choose the wrong order."], "caution": "The crystal's structure or ground state is in some doubt; see the notes after the results.", "structure": {"free_layer": {"layer_group_in_its_standard_setting": "p2/m11", "cell": {"a": 3.593, "b": 6.516, "gamma": 90.0}, "columns": ["element", "x", "y", "height_Å", "moment_within_its_sphere_μB"], "atoms": [["Fe", 0.0, 0.0, 0.0, 2.58], ["V", 0.5, 0.5, 0.0, 1.67], ["Te", 0.0, 0.6744, -1.651, -0.13], ["Te", 0.5, 0.1619, -1.605, -0.07], ["Te", 0.5, 0.8381, 1.605, -0.07], ["Te", 0.0, 0.3256, 1.651, -0.13]], "relaxed_in": "r²SCAN+rVV10"}, "bulk_crystal": {"cell": {"a": 13.175, "b": 3.635, "c": 6.601, "beta": 100.3}, "sites": [["Fe", "2a", 0, 0, 0], ["V", "2d", 0, 0.5, 0.5], ["Te", "4i", 0.1249, 0, 0.3676], ["Te", "4i", 0.3793, 0, 0.1188]], "relaxed_in": "r²SCAN+rVV10", "starting_structure": "a calculated one from the Alexandria database"}}, "values": {"exfoliation_energy_meV_per_Å2": 22.9, "exfoliation_energy_meV_per_atom": 92, "layer_band_gap_eV": 0.0, "layer_states_at_fermi_level_per_eV_per_atom": 0.57, "layer_work_function_eV": 4.96, "layer_magnetic_order": "ferromagnetic", "layer_net_moment_μB_per_formula_unit": 3.88, "layer_thickness_between_outermost_nuclei_Å": 3.3, "layer_strain_when_freed_percent": {"least": -1.3, "greatest": -1.1}, "layer_spacing_in_the_crystal_Å": 6.48, "shortest_contact_between_layers_Å": 3.89}, "ground_state": {"method": "r²SCAN+rVV10", "program": "dft", "energy_above_hull_meV_per_atom": 89, "magnetic_order": "antiferromagnetic", "kind_of_order_is_decided_in_this_method": false}, "notes_on_the_results": {"notes": ["The remaining notes are on the crystal's structure and ground state.", "The magnetic order is undecided, since the lowest states are too close to rank with confidence."]}, "run_times": {"this_property": ["r²SCAN+rVV10 single point, 11 runs (spin-polarised): from 22 s (6 atoms, 135 k-points, cell with vacuum) to 4.6 min (12 atoms, 675 k-points) on 16 vCPUs (Intel Xeon), summing to 28 min.", "r²SCAN+rVV10 relaxation in a fixed cell, 4 runs (6 atoms, 135 k-points, spin-polarised, cell with vacuum): from 28 s to 45 s (both of those: 4 steps) on 16 vCPUs (Intel Xeon), summing to 2.2 min.", "r²SCAN+rVV10 single point with band energies (6 atoms, 144 k-points, bands at 161 k-points, spin-polarised, cell with vacuum): 36 s on 16 vCPUs (Intel Xeon).", "Together these used 8.1 vCPU-hours."]}}